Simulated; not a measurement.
{"material": "Ta₂C on 4H-SiC(0001)", "family": "contacts to silicon carbide", "design": {"semiconductor": "4H-SiC", "face": "(0001)", "contact": "Ta2C"}, "name": "Ta₂C on 4H-SiC(0001)", "semiconductor": "4H-SiC", "semiconductor_face": "(0001)", "contact": "Ta2C", "contact_structure": "relaxed from COD 8101059", "contact_space_group": "P-3m1", "spin": "none, so any magnetic order is left out", "terminating_element": null, "segregated_element": null, "method": "Periodic cells of alternating semiconductor and contact, each with two interfaces and its own orientation of the contact, which takes the strain. The learned potential PET-MAD chose each cell's endings and arrangement. Our DFT code then relaxed all but the semiconductor's middle in r²SCAN (PAW, 480 eV). A barrier joins r²SCAN's Fermi level to the bulk's HSE06 band edges through the electrostatic potential in that middle, with spin–orbit coupling in the valence edge. It is the named face's, and the interface energy is the mean of that face's and the opposite one's. The interface energy is against the bulk semiconductor and the strained contact, whose strain energy is the learned potential's, at the chemical potentials given, which are in the middle of any range that is left free, and against the pure element for any added atoms. That with no reservoir has each cell at the potentials that favour it least, of those that the two crystals allow. A relaxation has settled once its forces are under 0.12 eV/Å and the next step promises under 0.03 eV, or once they are under 0.35 eV/Å and two steps have gained under 0.03 eV.", "check_against_measurements": {"summary": "This method failed its comparison with measurements on such contacts. Against 8 published barriers of cleanly laid or reacted contacts on bare 6H-SiC, it was 0.39 eV off (root mean square), and 0.18 eV too high on average. Seven more, on oxygen-covered 3C-SiC, were 0.71 eV too low. Over all 15, the difference between two contacts was 0.51 eV off, which is worse than the 0.41 eV of predicting none, and had the right sign in only 12 of 23 pairs that differ by 0.2 eV or more. Most compounds, and interface energies, are unchecked. The calculated gaps are 0.11 to 0.14 eV under the measured ones in Hara's thesis (Kyoto University). So these values are this method's, and aren't known to be a real contact's.", "properties": {}}, "notes": ["with one cell, the barrier is that of the arrangement found, and another search could give a different one", "on this polar face the barrier is rough, as the potential's slope in the semiconductor's middle is followed in a straight line to the face", "every interface is clean and at 0 K; the search lets the outer 3 to 4 Å of each crystal mix, which for a reactive metal can take up most or all of the contact, as that may be only 11 Å thick", "the search is short and can miss the lowest arrangement, and the barriers have no image lowering or band bending", "the k-mesh is shifted to leave out the zone's centre, so states at a band's very edge aren't sampled; a negative barrier means that the Fermi level lies in the band, and its size is rough", "VASP supplied the band edges' small steps from the k-mesh to the true extrema, and the spin–orbit shift", "the search could add or remove outer atoms, so the element that meets the contact needn't be the one that usually ends this face"], "electron_barrier_eV": 0.11, "hole_barrier_eV": 3.02, "hse06_band_gap_eV": 3.14, "interface_energy_J_per_m2": 1.4, "interface_energy_with_no_reservoir_J_per_m2": 1.75, "values_are": "means over the cells", "cells_without_a_result": 0, "barrier_standard_error_eV": 0.27, "barrier_standard_error_is": "from the 0.27 eV by which such a contact's cells usually scatter", "chemical_potentials_against_the_elements_eV": {"Si": -0.36, "C": -0.36, "Ta": -0.92}, "cells": [{"contact_face": "(0001)", "contact_strains_percent": [-1.1, -1.1], "area_angstrom2": 24.6, "formula": "C33Si27Ta18", "electron_barrier_eV": 0.11, "hole_barrier_eV": 3.02, "interface_energy_J_per_m2": 1.4, "rough_electron_barrier_at_the_opposite_face_eV": 0.13, "k_mesh": [6, 6, 1], "largest_force_eV_per_angstrom": 0.06, "relaxation_settled": true, "thickest_mixed_layer_angstrom": 0.0, "contact_atoms": 27, "contact_atoms_over_3.6_angstrom_from_the_semiconductors": 18, "structure_from_the_learned_potential": {"lattice_angstrom": [[0.0, 5.327, 0.0], [-4.614, -2.664, 0.0], [1.539, 0.888, 36.618]], "species": ["Ta", "Ta", "Ta", "C", "C", "C", "Ta", "Ta", "Ta", "Si", "Si", "Si", "C", "C", "C", "Si", "Si", "Si", "C", "C", "C", "Si", "Si", "Si", "C", "C", "C", "Si", "Si", "Si", "C", "C", "C", "Si", "Si", "Si", "C", "C", "C", "Si", "Si", "Si", "C", "C", "C", "Si", "Si", "Si", "C", "C", "C", "Si", "Si", "Si", "C", "C", "C", "Si", "Si", "Si", "Ta", "Ta", "Ta", "C", "C", "C", "Ta", "Ta", "Ta", "Ta", "Ta", "Ta", "C", "C", "C", "Ta", "Ta", "Ta"], "cartesian_positions_angstrom": [[-4.614, -0.889, -14.219], [-3.076, 1.775, -14.219], [-1.538, 4.439, -14.219], [-4.612, 0.886, -12.957], [-3.074, 3.55, -12.957], [-1.536, 0.886, -12.957], [-1.537, 2.663, -11.682], [-4.612, 2.663, -11.682], [-3.074, -0.001, -11.682], [-1.538, -0.888, -9.736], [-4.614, -0.888, -9.736], [-3.076, 1.776, -9.736], [-3.075, 1.773, -7.872], [-1.538, 4.437, -7.872], [-4.613, -0.891, -7.872], [-3.075, 3.549, -7.236], [-1.537, 0.885, -7.236], [-4.613, 0.885, -7.236], [-1.538, 0.887, -5.355], [-3.076, -1.776, -5.355], [-4.613, 0.887, -5.355], [-4.614, -0.889, -4.716], [-1.538, 4.438, -4.716], [-3.076, 1.775, -4.716], [-4.614, -0.888, -2.836], [-1.538, 4.44, -2.836], [-3.076, 1.776, -2.836], [-3.076, 0.0, -2.205], [0.0, 0.0, -2.205], [-1.538, 2.664, -2.205], [-3.076, 0.0, -0.312], [0.0, 0.0, -0.312], [-1.538, 2.664, -0.312], [-4.614, -0.888, 0.312], [-1.538, 4.44, 0.312], [-3.076, 1.776, 0.312], [-4.614, -0.888, 2.199], [-1.538, 4.44, 2.199], [-3.076, 1.776, 2.199], [-1.538, 0.888, 2.83], [-3.076, -1.776, 2.83], [-4.614, 0.888, 2.83], [-1.537, 0.889, 4.736], [-3.076, -1.774, 4.736], [-4.612, 0.89, 4.736], [-4.614, -0.886, 5.344], [-1.538, 4.44, 5.344], [-3.074, 1.777, 5.344], [-1.537, 4.442, 7.253], [-3.075, 1.778, 7.253], [-4.612, -0.886, 7.253], [-3.075, 0.002, 7.86], [-1.537, 2.666, 7.86], [-4.613, 2.666, 7.86], [-3.077, 0.001, 9.777], [-1.539, 2.665, 9.777], [-0.001, 5.328, 9.777], [-1.539, 4.441, 10.37], [-3.077, 1.777, 10.37], [-4.615, -0.887, 10.37], [-3.079, 0.002, 12.45], [-1.541, 2.666, 12.45], [-0.003, 5.329, 12.45], [-1.541, 4.441, 13.762], [-0.003, 1.777, 13.762], [-3.078, 1.777, 13.762], [-1.541, 0.889, 14.996], [-0.003, 3.553, 14.996], [-3.079, 3.553, 14.996], [-4.616, 2.662, 17.421], [-1.54, 2.662, 17.421], [-3.078, -0.002, 17.421], [-4.614, -0.89, 18.693], [-1.539, 4.438, 18.693], [-3.076, 1.774, 18.693], [-3.077, 3.55, 19.962], [-4.615, 0.886, 19.962], [-1.539, 0.886, 19.962]]}, "structure_relaxed_in_r2scan": {"lattice_angstrom": [[0.0, 5.327, 0.0], [-4.614, -2.664, 0.0], [1.549, 0.881, 36.601]], "species": ["Ta", "Ta", "Ta", "C", "C", "C", "Ta", "Ta", "Ta", "Si", "Si", "Si", "C", "C", "C", "Si", "Si", "Si", "C", "C", "C", "Si", "Si", "Si", "C", "C", "C", "Si", "Si", "Si", "C", "C", "C", "Si", "Si", "Si", "C", "C", "C", "Si", "Si", "Si", "C", "C", "C", "Si", "Si", "Si", "C", "C", "C", "Si", "Si", "Si", "C", "C", "C", "Si", "Si", "Si", "Ta", "Ta", "Ta", "C", "C", "C", "Ta", "Ta", "Ta", "Ta", "Ta", "Ta", "C", "C", "C", "Ta", "Ta", "Ta"], "cartesian_positions_angstrom": [[-4.615, -0.887, -14.169], [-3.077, 1.776, -14.169], [-1.539, 4.44, -14.169], [-4.616, 0.889, -12.924], [-3.078, 3.553, -12.924], [-1.54, 0.889, -12.924], [-1.541, 2.665, -11.644], [-4.617, 2.665, -11.644], [-3.079, 0.001, -11.644], [-1.537, -0.888, -9.747], [-4.613, -0.888, -9.747], [-3.075, 1.775, -9.747], [-3.076, 1.776, -7.868], [-1.539, 4.44, -7.868], [-4.614, -0.888, -7.868], [-3.076, 3.551, -7.243], [-1.538, 0.888, -7.243], [-4.614, 0.888, -7.243], [-1.538, 0.888, -5.35], [-3.076, -1.775, -5.35], [-4.614, 0.888, -5.35], [-4.614, -0.888, -4.724], [-1.538, 4.44, -4.724], [-3.076, 1.776, -4.724], [-4.614, -0.888, -2.836], [-1.538, 4.44, -2.836], [-3.076, 1.776, -2.836], [-3.076, 0.0, -2.205], [0.0, 0.0, -2.205], [-1.538, 2.664, -2.205], [-3.076, 0.0, -0.312], [0.0, 0.0, -0.312], [-1.538, 2.664, -0.312], [-4.614, -0.888, 0.312], [-1.538, 4.44, 0.312], [-3.076, 1.776, 0.312], [-4.614, -0.888, 2.199], [-1.538, 4.44, 2.199], [-3.076, 1.776, 2.199], [-1.538, 0.888, 2.83], [-3.076, -1.776, 2.83], [-4.614, 0.888, 2.83], [-1.537, 0.887, 4.724], [-3.075, -1.777, 4.724], [-4.613, 0.887, 4.724], [-4.613, -0.889, 5.346], [-1.537, 4.438, 5.346], [-3.075, 1.775, 5.346], [-1.537, 4.439, 7.236], [-3.075, 1.775, 7.236], [-4.613, -0.888, 7.236], [-3.075, -0.001, 7.863], [-1.537, 2.663, 7.863], [-4.613, 2.663, 7.863], [-3.076, 0.0, 9.752], [-1.538, 2.664, 9.752], [-0.001, 5.328, 9.752], [-1.538, 4.44, 10.398], [-3.076, 1.776, 10.398], [-4.614, -0.888, 10.398], [-3.079, 0.002, 12.512], [-1.542, 2.665, 12.512], [-0.004, 5.329, 12.512], [-1.544, 4.442, 13.804], [-0.006, 1.779, 13.804], [-3.082, 1.779, 13.804], [-1.546, 0.892, 15.043], [-0.009, 3.556, 15.043], [-3.084, 3.556, 15.043], [-4.614, 2.663, 17.47], [-1.538, 2.663, 17.47], [-3.076, -0.001, 17.47], [-4.613, -0.889, 18.735], [-1.538, 4.438, 18.735], [-3.076, 1.775, 18.735], [-3.076, 3.551, 20.0], [-4.614, 0.887, 20.0], [-1.538, 0.887, 20.0]]}}], "notes_on_the_results": {"notes": ["the search could add or remove atoms at the chemical potentials given, as if from a reservoir, and the interface energy includes what that gained; had the two crystals been their only source, with pure elements left over, the same cells would give 1.75 J/m², or less if those elements reacted in turn"]}, "run_times": ["structure search with the learned potential PET-MAD, 2 runs (78 to 181 atoms): 374 to 704 s each on 16 vCPUs (Intel Xeon).", "r²SCAN relaxation in our DFT code (78 atoms): 67 s on 16 vCPUs (AMD EPYC).", "r²SCAN single point in our DFT code (78 atoms): 164 s on 16 vCPUs (AMD EPYC)."]}